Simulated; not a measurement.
{"film": "amorphous In–Ga oxide (In:Ga = 1:2)", "defect": "an oxygen vacancy", "method": "Plane-wave PAW DFT in VASP 6.6.1, with the potentials In_d, Ga_d_GW, Zn, O and H, at 450 eV, in a periodic amorphous cell of about 72 metal atoms, made self-consistent at the one k-point (¼, ¼, ¼). Each run begins with a rough one in PBEsol, which in a charged cell gives a BRMIX warning, as it starts from neutral atoms. Every run is a single point at a structure that r²SCAN relaxed in our DFT code, in a cell that a learned potential had quenched. A defect's structure is a minimum from a search about one site. It needn't be the lowest there, nor its charge the stable one. The cell has one defect for about 100 O, and a uniform background cancels any charge. Its O are matched to the perfect film's by the least movement, which also names any vacant site, and a distance from the defect is from the nearest of that site and its H. The O K edge is the absorption of X-rays by one O's 1s electron, in the dipole approximation, as the mean of three polarisations. The cell is made self-consistent, without spin, with a whole 1s electron or half of one taken from that O and from the cell, in the meta-GGA r²SCAN or LAK. With that density held, the empty levels are found at four special k-points. A line's energy is its level, plus the cost in total energy of the whole hole in the same functional, plus one constant for each method, which puts crystalline ZnO's highest peak at 537.6 eV, the median of seven published spectra, which span 1.1 eV. Lines are Gaussians, 1 eV wide at half height, and there are no vibrations or excitations of a second electron. Everything is for 528 to 548 eV. The edge is where the cross-section first reaches 0.25 Mb, the mean energy is weighted by it, and a peak is a maximum that stands out by 3% of the highest. An initial-state shift is the depth of r²SCAN's 1s level with no hole, less the mean in the perfect cell. For that, the levels of the half of the atoms that lie furthest from the defect are aligned with the perfect cell's. The O is the hydroxyl's, or at a vacancy the one within 4 Å whose level the vacancy changes most, up or down. It's compared with the O at the same site of the perfect film. A film's spectrum would be the mean over all its O. In, Ga and Zn count as bonded to O within 2.65, 2.35 and 2.5 Å, and to H within 2.45, 2.2 and 2.25, and H to O within 1.3.", "film's_making": "The film is modelled by 8 cubic, periodic and stoichiometric cells of 180 atoms, with no surface and no hydrogen of their own. A learned potential cooled each from a melt, at 10 K/ps from 1,900 to 700 K, at no pressure. r²SCAN relaxed the cells to zero pressure, though a cube keeps a shear stress of about 1 GPa, and aged them: it put a vacancy (neutral, and +2) or a proton at each O, or a hydride beside each metal atom, relaxed, undid that and relaxed again, and kept any form that was over 0.04 eV lower with no O–O or metal–metal bond. A wider search can still find lower ones. A sputtered or ALD film isn't made so, and its structure may differ.", "known_errors": "At three sites in r²SCAN with a whole hole, a 3×3×3 mesh in place of the four k-points changed the cross-section by 1% on average, and moved the edge and peaks by at most 0.1 eV, though a faint peak can come or go. No larger cell was tried, and no second code has repeated a spectrum.", "lab_check": "Six measured peaks of crystalline β-Ga₂O₃, In₂O₃ and Mg(OH)₂ were compared with our nearest ones. On the scale that we had fixed beforehand, from the highest peaks of ZnO and MgO, r²SCAN's with a whole hole were 1.0 eV off on average, or 30% of the peaks' spacing, which misses our bar of 15%. That matched different peaks of MgO, so after seeing the spectra we set the scale here on ZnO alone. On it the miss is 0.5 eV (15%) with a whole hole in either functional, which is no fresh test. Half a hole does as well on the oxides, but gives no separate first peak in the hydroxide. The heights weren't checked, and we found no measured spectrum of a film like these or of a defect.", "series": "O K edges: oxygen vacancies in amorphous In–Ga oxide (In:Ga = 1:2)", "cell": {"name": "cell 3, site 121", "atoms_with_no_defect": "In24 Ga48 O108", "side_Å": 12.97, "film's_density_g/cm³": 5.82}, "charge": "0", "metals_about_the_vacant_site_in_the_perfect_film": "InGa2", "atoms_within_4_Å_of_the_defect_or_described_below,_by_their_numbers_in_this_cell,_xyz_in_Å": "the vacant site: 0.00 0.00 0.00; Ga 48: -0.22 0.49 1.50; In 18: 1.58 -0.41 -0.32; Ga 50: -1.07 0.79 -1.31; O 137: -1.35 -1.02 -1.25; O 164: 0.60 0.90 -2.30; O 135: -1.73 1.88 0.07; O 94: 1.33 -2.06 0.96; O 123: -2.01 -0.22 1.81; O 112: 0.32 2.28 1.79; Ga 51: -2.61 -1.44 0.30; O 114: 2.73 1.21 0.48; O 170: 0.63 -0.18 3.10; O 144: 2.16 -1.37 -2.13; Ga 34: 0.26 -3.34 0.15; O 166: -1.48 -2.98 0.88; Ga 38: 1.15 -0.59 -3.45; O 84: -2.24 1.54 -2.54; Ga 28: -3.29 1.27 1.22; O 91: -3.83 -0.01 -0.12; In 16: 2.12 3.15 0.80; Ga 47: -1.49 -2.33 -2.73; Ga 44: 1.77 2.31 -2.59", "O": "atom 84", "is": "the most changed O within 4 Å", "neighbours_(and_how_many_O_each_metal_has)": "Ga at 1.86 Å (4 O), Ga at 1.86 Å (4 O), In at 2.19 Å (5 O)", "from_the_defect_Å": 3.72, "in_the_perfect_film": "Ga at 1.91 Å (5 O), Ga at 2.00 Å (5 O), In at 2.10 Å (5 O)", "moved_from_there_Å": 0.3, "initial-state_shift_in_r²SCAN_eV": 0.2, "of_which_the_change_from_the_perfect_film_eV": 0.82, "absorption_in_the_perfect_film": {"cross-section_in_Mb_at_every_0.5_eV_from_528_eV": {"r²SCAN, whole hole": "0.00 0.00 0.00 0.00 0.00 0.02 0.07 0.17 0.33 0.54 0.81 0.87 0.74 0.76 0.82 0.70 0.61 0.61 0.64 0.80 0.92 0.85 0.72 0.62 0.58 0.62 0.63 0.53 0.44 0.43 0.44 0.43 0.43 0.46 0.47 0.48 0.45 0.35 0.28 0.29 0.31", "r²SCAN, half a hole": "0.00 0.00 0.00 0.00 0.02 0.04 0.10 0.20 0.31 0.51 0.75 0.78 0.74 0.88 0.92 0.77 0.69 0.65 0.73 0.88 0.94 0.93 0.86 0.75 0.76 0.86 0.83 0.71 0.61 0.57 0.54 0.55 0.57 0.57 0.59 0.59 0.50 0.38 0.36 0.37 0.35", "LAK, whole hole": "0.00 0.00 0.00 0.00 0.01 0.03 0.08 0.18 0.34 0.55 0.78 0.81 0.71 0.76 0.82 0.70 0.60 0.59 0.60 0.77 0.90 0.82 0.68 0.59 0.54 0.57 0.60 0.53 0.43 0.42 0.44 0.44 0.45 0.47 0.47 0.48 0.44 0.35 0.28 0.29 0.31"}, "peaks_in_eV_(and_Mb)": {"r²SCAN, whole hole": "533.3 (0.89), 534.9 (0.82), 538.0 (0.92), 540.8 (0.65), 545.5 (0.48)", "r²SCAN, half a hole": "533.3 (0.80), 534.8 (0.94), 538.1 (0.94), 540.7 (0.87), 545.2 (0.59)", "LAK, whole hole": "533.3 (0.83), 534.9 (0.83), 538.0 (0.90), 540.9 (0.60), 545.4 (0.48)"}, "edge_eV": {"r²SCAN, whole hole": 531.77, "r²SCAN, half a hole": 531.75, "LAK, whole hole": 531.73}, "mean_energy_eV": {"r²SCAN, whole hole": 538.79, "r²SCAN, half a hole": 539.12, "LAK, whole hole": 538.8}}, "absorption_with_the_defect": {"cross-section_in_Mb_at_every_0.5_eV_from_528_eV": {"r²SCAN, whole hole": "0.00 0.00 0.00 0.00 0.00 0.00 0.01 0.03 0.13 0.37 0.78 1.08 0.96 0.65 0.58 0.71 0.87 0.90 0.91 0.99 0.98 0.92 0.77 0.57 0.44 0.38 0.41 0.45 0.43 0.37 0.33 0.32 0.31 0.33 0.39 0.46 0.47 0.44 0.39 0.35 0.33", "r²SCAN, half a hole": "0.00 0.00 0.00 0.00 0.00 0.00 0.02 0.07 0.17 0.34 0.58 0.87 0.89 0.68 0.70 0.91 0.96 0.87 0.94 1.08 1.16 1.12 0.96 0.80 0.64 0.59 0.63 0.62 0.56 0.48 0.41 0.36 0.35 0.40 0.47 0.52 0.52 0.49 0.43 0.39 0.40", "LAK, whole hole": "0.00 0.00 0.00 0.00 0.00 0.00 0.01 0.04 0.14 0.39 0.80 1.06 0.93 0.65 0.59 0.69 0.82 0.86 0.88 0.97 0.94 0.88 0.74 0.56 0.43 0.36 0.37 0.41 0.41 0.36 0.34 0.33 0.32 0.34 0.40 0.45 0.46 0.42 0.38 0.34 0.33"}, "peaks_in_eV_(and_Mb)": {"r²SCAN, whole hole": "533.6 (1.09), 537.7 (1.00), 541.6 (0.45), 545.8 (0.47)", "r²SCAN, half a hole": "533.7 (0.93), 535.8 (0.97), 538.1 (1.17), 541.2 (0.64), 545.7 (0.53)", "LAK, whole hole": "533.6 (1.06), 537.6 (0.97), 541.7 (0.42), 545.8 (0.46)"}, "edge_eV": {"r²SCAN, whole hole": 532.3, "r²SCAN, half a hole": 532.26, "LAK, whole hole": 532.27}, "mean_energy_eV": {"r²SCAN, whole hole": 538.74, "r²SCAN, half a hole": 539.07, "LAK, whole hole": 538.73}}, "change_from_the_perfect_film_eV": {"edge": {"r²SCAN, whole hole": 0.53, "r²SCAN, half a hole": 0.5, "LAK, whole hole": 0.54}, "mean energy": {"r²SCAN, whole hole": -0.05, "r²SCAN, half a hole": -0.05, "LAK, whole hole": -0.08}}, "run_times": ["r²SCAN ground state, with core levels and field gradients, in VASP, 2 runs (179 to 180 atoms): 580 to 1,068 s each on 16 vCPUs (AMD EPYC, Intel Xeon).", "r²SCAN single point with a core hole, and its absorption at that density, in VASP, 2 runs (179 to 180 atoms): 1,862 to 4,021 s each on 16 vCPUs (Intel Xeon).", "r²SCAN single point with half a core hole, and its absorption at that density, in VASP, 2 runs (179 to 180 atoms): 1,926 to 2,458 s each on 16 vCPUs (AMD EPYC).", "LAK single point with a core hole, and its absorption at that density, in VASP, 2 runs (179 to 180 atoms): 2,666 to 3,159 s each on 16 vCPUs (AMD EPYC, Intel Xeon).", "LAK ground state, with core levels and field gradients, in VASP, 2 runs (179 to 180 atoms): 952 to 976 s each on 16 vCPUs (AMD EPYC, Intel Xeon)."]}